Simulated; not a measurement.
{"formula": "TiAl", "space_group": "Pnma", "property": "orbital make-up of the electronic states", "method": {"name": "r²SCAN, with Löwdin's projections of the states", "program": "our DFT code", "known_error": "In our tests on 61 crystals, our DFT code and VASP agreed within 0.05 eV on a centre and 1 point on a share nine times in ten, but another choice of orbitals often changes a share by 10 to 60% of itself, and typically moves a centre by 0.1 eV, or by 0.3 for an early metal's d and 0.7 for a metal's p."}, "notes": ["Our DFT code projects the states on free atoms' orbitals, made orthogonal by Löwdin's method, and our own script averages over energy, so counts and shares are approximate.", "A shell's centre is the mean energy of the middle 80% of its filled states, over all its element's atoms, and its marks are the means around their 10% and 90% points. Its count includes its share of the bonds, so a formally empty shell has one too.", "Energies are from the Fermi level, and states are counted down to −17 eV. A shell may have gaps between its marks, so its centre is a mean and needn't be a level. Weight in a distant band can pull a mark far out, and the centre too.", "Densities of states are of both spins, and are converged to about 5%, except beside narrow peaks and in dips. Those at the Fermi level are averaged over about 0.1 eV, so beside a steep edge they take in its tail.", "The rest of the states lies in shells that aren't named, such as most elements' outer s, or in no orbital, as between the atoms. Most metals' empty p shells aren't projected on, so their neighbours' counts and shares take in part of that weight."], "caution": "The crystal's structure or ground state is in some doubt; see the notes after the results.", "structure": {"cell": {"a": 5.245, "b": 4.499, "c": 5.462}, "sites": [["Ti", "4c", 0.1168, 0.25, 0.1248], ["Al", "4c", 0.0863, 0.25, 0.6263]], "relaxed_in": "r²SCAN", "starting_structure": "a calculated one from the Open Quantum Materials Database"}, "values": {"filled_shells": {"Ti 3d": {"electrons_per_atom": 3.0, "centre_eV": -1.37, "lower_mark_eV": -3.9, "upper_mark_eV": -0.3}, "Al 3p": {"electrons_per_atom": 2.4, "centre_eV": -2.93, "lower_mark_eV": -6.3, "upper_mark_eV": -0.8}}, "states_at_the_fermi_level_per_eV_per_atom": 0.47, "mean_states_per_eV_per_atom_in_ranges_from_the_fermi_level": {"−1.5 to 0 eV": 0.92, "−0.3 to 0 eV": 0.65, "0 to 0.3 eV": 0.43, "0 to 1.5 eV": 0.76}, "shares_at_the_fermi_level_percent": {"Ti 3d": 81, "Al 3p": 13, "the rest": 6}, "states_at_the_fermi_level_per_eV_per_atom_of_its_element": {"Ti 3d": 0.75, "Al 3p": 0.12}}, "ground_state": {"method": "r²SCAN", "program": "our DFT code", "energy_above_hull_meV_per_atom": 23, "magnetic_order": "antiferromagnetic", "kind_of_order_is_decided_in_this_method": false}, "notes_on_the_results": {"notes": ["Within 1.5 eV of the Fermi level the density of states, per eV and atom and averaged over about 0.1 eV, is highest (1.38) at the upper end of that range. Within 1.5 eV of the Fermi level it is lowest (0.44) at +0.05 eV.", "The remaining notes are on the crystal's structure and ground state.", "The crystal lies 23 meV per atom above another structure of this formula, one from the Materials Project in space group P4/mmm.", "The magnetic order is undecided, since the lowest states are too close to rank with confidence. Only some starts reach its moments, and DFT often gives such a metal moments that the real one lacks, so this one's may not be real."]}, "run_times": {"this_property": ["Our DFT code, r²SCAN single point with density of states (8 atoms, 392 k-points, 2,340-point k-mesh for the density of states, spin-polarised): 46 s on 16 vCPUs (AMD EPYC)."]}}